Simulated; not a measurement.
{"formula": "Li3BO3", "space_group": "P2_1/c", "property": "point defect", "of": {"defect": "N on O's site", "site": ["O", "4e", 0.1363, 0.1736, 0.7215]}, "method": {"name": "r²SCAN supercell at one k-point, searched from several starting structures in PBEsol, relaxed in VASP, given its energies by single points in our DFT code, corrected for its size, and set against HSE06's band edges", "program": "VASP 6.6.1 for the supercells' structures, with our DFT code for their energies, our DFT code for the band edges and the permittivity, our DFT code for the search for higher spins, and pydefect 0.10.1 for the correction", "known_error": "Twenty-four acceptors' levels were 0.26 eV from measured ones on average, and mostly too deep; formation energies were 0.5 eV off for Schottky and Frenkel pairs, nearly all in halides, and a like calculation of neutral oxygen vacancies was 0.8 eV off. All those tests but the oxygen vacancies' had VASP's energies for the supercells, and not our DFT code's. For those energies the cells weren't relaxed again in our DFT code, which would usually change the energies only slightly. A capture's relaxation and emission peak are more sensitive to that."}, "notes": ["The remaining notes are on the crystal's structure and ground state.", "The gap in r²SCAN is typically 20 to 30% too narrow, by our tests."], "values": {"host_band_gap_eV": 7.27, "stable_charges": [1, 0, -1], "transition_levels": [{"charges": "+1/0", "above_valence_band_eV": null, "below_conduction_band_eV": null}, {"charges": "0/-1", "above_valence_band_eV": 3.27, "below_conduction_band_eV": 4.0}], "formation_energy_with_fermi_level_at_valence_band_top_eV": {"+1": null, "0": 2.1, "-1": 5.36}, "formation_energy_with_fermi_level_in_mid_gap_eV": 1.73, "growth_for_these_energies": {"favours_the_defect": "most", "chemical_potentials_from_elements_at_0_K_eV": {"N": -1.03, "O": -4.2}, "in_equilibrium_with": ["N₂ gas at 1000 K and 1 bar", "solid BN from the Materials Project", "solid Li₂O from the Materials Project"]}, "unpaired_electrons": {"+1": null, "0": 1, "-1": 0}, "capture_of_a_carrier": {"charge_before": 0, "captures": "electron", "zero_phonon_line_eV": 4.0, "relaxation_energy_eV": null, "mean_phonon_energy_meV": null, "huang_rhys_factor": null, "classical_barrier_to_nonradiative_capture_eV": null, "emission_peak_if_radiative_eV": null, "emission_width_at_300_K_eV": null}}, "structure": {"cell": {"a": 3.24, "b": 9.143, "c": 8.272, "beta": 101}, "sites": [["Li", "4e", 0.0087, 0.2324, 0.4826], ["Li", "4e", 0.2239, 0.0231, 0.8879], ["Li", "4e", 0.4076, 0.5729, 0.8671], ["B", "4e", 0.302, 0.1861, 0.2458], ["O", "4e", 0.1363, 0.1736, 0.7215], ["O", "4e", 0.2725, 0.0935, 0.1118], ["O", "4e", 0.4728, 0.1375, 0.4015]], "relaxed_in": "r²SCAN", "starting_structure": "a measured one from the Crystallography Open Database"}, "ground_state": {"method": "r²SCAN", "program": "our DFT code", "energy_above_hull_meV_per_atom": 0, "magnetic_order": "none"}, "notes_on_the_results": {"notes": ["Charges from +1 to −1 were calculated, in a supercell of 112 atoms whose images lie 9.5 Å apart. There, at one mean-value k-point, away from Γ, VASP relaxed eleven defect structures with PBEsol, and then, with r²SCAN, the best at each charge that the defect held. A relaxation stops, often at its first step in the second functional, once it is predicted to gain under 4 meV more in the first or 8 meV in the second, and that gain is counted. One that runs out of steps may have up to 50 meV left. The size correction (after Kumagai and Oba) uses a static permittivity of 5.3 to 8.5 by axis. Of three sites it is on the one that is lowest at a charge of −1, by 0.06 and 0.24 eV in PBEsol. Its other charges were started only there, and on another site its levels may differ.", "Aligned by the mean electrostatic potential, HSE06's valence-band top lies 0.88 eV below r²SCAN's, and its conduction-band bottom 0.26 eV above r²SCAN's, whose gap is 6.13 eV with the supercell's settings. Unless it is said below, a deep level stays put while those edges move, so its depth changes by that edge's shift.", "The formation energies and levels are from single points in our DFT code with r²SCAN, at the same k-point, on the structures that VASP relaxed: the perfect cell's and the defect's at charges of +1, 0 and −1. The elements' energies are our DFT code's too, as the chemical potentials are. The structures, the spins, the orbitals that decide which states count and the relaxation that follows a capture are VASP's. So are r²SCAN's own gap and band edges above, and the energy by which the perfect crystal traps a carrier, which therefore compares only roughly with the energies here.", "At a charge of −1, it has 1 B at 1.40 Å and 5 Li at 1.92 to 2.12 Å, where O had 1 B at 1.39 Å and 4 Li at 1.93 to 2.01 Å. At a charge of 0, with one unpaired electron and 72% of the atoms' spin on one N, it has 1 B at 1.42 Å and 4 Li at 1.99 to 2.19 Å, where O had 1 B at 1.39 Å and 4 Li at 1.93 to 2.01 Å. At a charge of +1, with two unpaired electrons and 70% of the atoms' spin on one N, it has 1 B at 1.50 Å and 3 Li at 2.08 to 2.24 Å, where O had 1 B at 1.39 Å and 4 Li at 1.93 to 2.01 Å (of which 1 Li is now 2.34 Å away).", "Where a closed shell's last filled and first empty orbitals lay close in energy and were at least partly localised, our DFT code relaxed it in r²SCAN both without spin and as a triplet. For the charge of +1, where they lay 0.21 eV apart, the triplet was then relaxed in VASP too, and there it lies 0.62 eV lower than the closed shell, and so takes its place. No state with opposed spins and no net moment was sought.", "At a charge of 0 the defect can capture an electron from the conduction-band bottom, which frees 4.00 eV. The energy that the atoms then give to phonons is too sensitive to the small forces that were left on the initial structure, so it isn't given, and nor is what follows from it. Any error in HSE06's gap passes into these energies. The electron is taken from its band's edge, though by this method it first traps itself in this crystal, by 1.02 eV, which would lower the zero-phonon line by as much.", "N₂ and O₂ are taken as no richer than at 1000 K and 1 bar, and all else is at 0 K. With the Fermi level less than 1.91 eV below the conduction-band bottom its energy is below zero, so it would form until it had pushed the Fermi level back.", "By this method, the last hole at a charge of +1 is bound hardly more deeply, if at all, than one that traps itself in the perfect crystal, which gains 0.97 eV with its self-interaction avoided. So it may belong or pass to the host, and that charge may not be stable. Each charge's spin was chosen at a k-point that splits degenerate levels, and in PBEsol unless another came close there or a triplet was run as above, so a higher one may be the true one. Only the nearest neighbours are listed, so longer bonds may be left out. HSE06 often makes so wide a gap too narrow, by a few tenths of an eV or, in the widest, by over 2 eV, so levels may lie further from one edge or both than is given, and one just inside the true gap may be missed. The edges' error also passes into the formation energies of charged states, and of those with a shallow or localised carrier.", "With two or more holes, this defect may have a lower structure than the search found, since the atoms around it can then bond or move in more ways than were tried. So the values that this is likeliest to change aren't given, and the others are for the structures that were found."]}, "run_times": {"this_property": ["Our DFT code, r²SCAN single point (28 atoms, 48 k-points): 10 s on 4 vCPUs (AMD EPYC).", "Our DFT code, HSE06 single point (28 atoms, 20 k-points): 38 s on 16 vCPUs (AMD EPYC).", "Our DFT code, r²SCAN single point with band energies (28 atoms, 108 k-points, bands at 4 k-points): 7 s on 16 vCPUs (AMD EPYC).", "Our DFT code, r²SCAN DFPT Γ-point phonons, permittivity and Born charges with their ground state (28 atoms, 48 k-points, further k-points of its own for the field's response): 37 s on 16 vCPUs (AMD EPYC).", "pydefect, finite-size charge corrections, 14 runs: 2 to 3 s each on 4 vCPUs, summing to 31 s.", "Our DFT code, r²SCAN relaxation of a supercell's atoms, to compare its spins, 2 runs (112 atoms, 1 k-point): 2.1 min (2 steps) and 8.4 min (spin-polarised, 5 steps) on 4 vCPUs (Intel Xeon).", "Our DFT code, r²SCAN single point, 4 runs (112 atoms, 1 k-point): from 17 s to 45 s (spin-polarised, charged cell) on 4 vCPUs (Intel Xeon), summing to 1.9 min.", "Its runs, timed or not, include those on the perfect crystal, and any on an element, but not those behind its hull of competing phases."]}}